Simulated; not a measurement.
{"formula": "C11H22INO2", "space_group": "P2_1", "property": "band gap", "method": {"name": "HSE06, without phonons or spin–orbit coupling, but for the values that name the coupling", "program": "dft", "known_error": "In our tests on crystals of molecules or rare-gas atoms, HSE06's gap was 2 to 4.6 eV narrower than our G₀W₀'s and 3.8 narrower than one measured band gap, though 0.3 above one edge of absorption."}, "notes": ["The change that spin–orbit coupling makes to the gap is from HSE06 made self-consistent with it.", "Coordinates of k are in the reciprocal axes of the conventional cell."], "structure": {"cell": {"a": 8.092, "b": 10.51, "c": 7.991, "beta": 109.38}, "sites": [["C", "2a", 0.0104, -0.0014, 0.3383], ["C", "2a", 0.0497, 0.6247, 0.6055], ["C", "2a", 0.0539, 0.5, 0.8659], ["C", "2a", 0.1146, 0.6357, 0.9195], ["C", "2a", 0.1767, 0.8233, 0.7548], ["C", "2a", 0.1899, 0.1406, 0.8363], ["C", "2a", 0.2487, 0.6503, 0.104], ["C", "2a", 0.3258, 0.1218, 0.0191], ["C", "2a", 0.3607, 0.632, 0.7947], ["C", "2a", 0.4342, 0.6061, 0.1193], ["C", "2a", 0.4918, 0.6656, 0.9743], ["H", "2a", 0.0026, 0.6974, 0.9093], ["H", "2a", 0.0491, 0.9731, 0.0814], ["H", "2a", 0.0585, 0.1921, 0.4404], ["H", "2a", 0.0446, 0.418, 0.6122], ["H", "2a", 0.0429, 0.8558, 0.7315], ["H", "2a", 0.0587, 0.1159, 0.8354], ["H", "2a", 0.115, 0.6158, 0.5067], ["H", "2a", 0.1531, 0.9924, 0.3922], ["H", "2a", 0.1627, 0.4344, 0.9205], ["H", "2a", 0.1873, 0.2393, 0.7925], ["H", "2a", 0.2188, 0.8475, 0.6426], ["H", "2a", 0.2044, 0.589, 0.1926], ["H", "2a", 0.2186, 0.0814, 0.7371], ["H", "2a", 0.2656, 0.8645, 0.8752], ["H", "2a", 0.2898, 0.1759, 0.1191], ["H", "2a", 0.3481, 0.7946, 0.2621], ["H", "2a", 0.3317, 0.0217, 0.0588], ["H", "2a", 0.3495, 0.529, 0.7773], ["H", "2a", 0.3986, 0.6716, 0.6863], ["H", "2a", 0.4256, 0.4341, 0.2093], ["H", "2a", 0.4797, 0.1383, 0.7503], ["H", "2a", 0.4967, 0.7688, 0.994], ["O", "2a", 0.2493, 0.7801, 0.1536], ["O", "2a", 0.4443, 0.472, 0.1049], ["N", "2a", 0.1795, 0.6821, 0.7709], ["I", "2a", 0.3746, 0.3514, 0.4739]], "relaxed_in": "r²SCAN+rVV10", "starting_structure": "a measured one from the Crystallography Open Database"}, "values": {"band_gap_eV": 5.68, "gap_type": "direct", "valence_top_at": "Γ", "conduction_bottom_at": "Γ", "least_direct_gap_eV": 5.68, "band_gap_with_spin_orbit_eV": 5.46, "least_direct_gap_with_spin_orbit_eV": 5.46}, "ground_state": {"method": "r²SCAN+rVV10", "program": "dft", "energy_above_hull_meV_per_atom": 117, "band_gap_eV": 4.94, "band_gap_with_spin_orbit_eV": 4.75, "magnetic_order": "none"}, "notes_on_the_results": {"notes": ["The valence bands are as high at the zone-boundary point k = (0, 0, 0.5), to within 0.01 eV.", "The remaining notes are on the crystal's structure and ground state.", "Its volume ends 6% smaller than in the measured structure from which it began. The calculation leaves out thermal and zero-point expansion."]}, "run_times": {"this_property": ["HSE06 single point with band energies, 2 runs (74 atoms, 8 k-points): 40 s (bands at 1 k-point) and 45 s (bands at 4 k-points) on 16 vCPUs (Intel Xeon).", "HSE06+SOC single point with band energies (74 atoms, 8 k-points, bands at 1 k-point): 3.2 min on 32 vCPUs (Intel Xeon).", "Together these used 2.1 vCPU-hours."]}}